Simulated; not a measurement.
{"formula": "ScZr2Rh", "space_group": "P4mm", "property": "optical response and colour of a metal", "method": {"name": "r²SCAN", "program": "dft", "known_error": "In our tests on 21 metals, its reflectance near 633 nm missed the measured one by 4 percentage points in the median, but by 19 to 28 in copper, TiN and AuAl₂, and in an earlier test by 38 in VN."}, "notes": ["The spectrum is that of independent particles, without local fields or spin–orbit coupling. The free electrons' damping isn't calculated, but taken as 0.1 eV. The transitions between bands are smeared by 0.1 eV, and their lifetimes, which would smooth peaks and dips, are left out.", "A reflectance is a flat surface's at normal incidence, and the colour is that of its mirror reflection in daylight. They and ε are means over polarisations. The film is free-standing and has that mean ε, and the sunlight is AM1.5G. The sphere is far smaller than the wavelength, and a value for a range is a mean over photon energy.", "These are the figures of the magnetic order that is given, and can change much with that order. The plasma energy and colour can be far off if the moments are false.", "The lowest plasmon is taken as the first energy at which ε₁ rises through zero with an ε₂ under 2, or under 5 if that zero is sharp. The strongest peak of energy loss can lie far higher. Over 8 eV ε₁ often grazes zero, so the plasmon can be many eV wide, and another zero could have counted. Its energy hasn't been tested against measurement."], "caution": "The crystal's structure or ground state is in some doubt; see the notes after the results.", "structure": {"cell": {"a": 3.289, "c": 7.536}, "sites": [["Sc", "1a", 0, 0, 0], ["Zr", "1a", 0, 0, 0.4212], ["Zr", "1b", 0.5, 0.5, 0.6985], ["Rh", "1b", 0.5, 0.5, 0.2078]], "relaxed_in": "r²SCAN", "starting_structure": "a calculated one from the Alexandria database"}, "values": {"unscreened_plasma_energy_of_free_electrons_eV": 3.75, "least_unscreened_plasma_energy_over_polarisations_eV": 3.17, "polarisation_of_plasmon_and_onset": "across c", "lowest_plasmon_eV": 12.53, "interband_onset_eV": null, "reflectance_percent": {"450 nm": 52, "550 nm": 56, "633 nm": 58, "650 nm": 59}, "permittivity_at_633_nm": {"ε1": -4.1, "ε2": 21}, "interband_ε2": {"0.5 eV": 70, "0.75 eV": 51, "1 eV": 40, "1.25 eV": 37, "1.5 eV": 29, "2 eV": 20, "3 eV": 11, "5 eV": 9.2}, "plasmonic_quality_−ε1/ε2_at_633_nm": 0.2, "colour_CIELAB": {"L*": 79, "a*": 1, "b*": 5, "C*": 5}, "sunlight_absorbed_by_an_opaque_piece_percent": 40, "daylight_through_a_10_nm_film_percent": 24, "width_of_hyperbolic_range_eV": 0.0, "absorption_of_a_small_sphere_in_water_um2_per_um3": {"400 to 700 nm": 17, "700 to 1350 nm": 4.5}, "mean_interband_ε2_from_800_to_2500_nm": 43}, "ground_state": {"method": "r²SCAN", "program": "dft", "energy_above_hull_meV_per_atom": 80, "magnetic_order": "ferromagnetic", "kind_of_order_is_decided_in_this_method": false}, "notes_on_the_results": {"notes": ["The free electrons' plasma energy is 3.75 eV (4.0 across c and 3.2 along c). The plasmon is given for light polarised across c, where the crystal conducts best. That polarisation's ε₁ first rises through zero at 3.10 eV, but with an ε₂ of 10 that is too damped to count as a plasmon. The lowest zero that is sharp, or has little loss, is the plasmon at 12.53 eV.", "Up to 8 eV, the mean ε₂ of the transitions between bands has a local peak of 15 at 4.2 eV. For light polarised across c, the ε₂ of the transitions between bands is already over 1 at 0.3 eV, the lowest energy that is looked at, so no onset is given. A clear window, in which it stays under 1 just above the plasmon, is looked for only where the plasmon lies under 5 eV.", "At 633 nm, depending on the polarisation, it reflects 59% across c and 56% along c, a contrast of 4 points by the unrounded values.", "The absorption of a small sphere of it in water has no strong, clear peak between 0.5 and 5 eV, but rises to 57 μm² per μm³ by 5 eV. The sphere's plasmon needs ε₁ near −3.5 and a small ε₂.", "From 0.99 eV to 1.30 eV, ε₁ is negative for one polarisation and positive for another, and that is the widest of several such stretches. But to count as hyperbolic it has to be larger in size than ε₂ in both, and no such range is 0.05 eV wide. Within that stretch it comes nearest at 1.16 eV, where ε is −5.5 + 42i across c and 4.0 + 38i along c.", "The remaining notes are on the crystal's structure and ground state.", "The magnetic order is undecided, since the lowest states are too close to rank with confidence. DFT often gives a metal weak moments that the real one lacks, so this one's may not be real."]}, "run_times": {"this_property": ["r²SCAN single point with independent-particle optics (4 atoms, 2,400 k-points, 600-point k-mesh for the optics, 73 bands, k·p interpolation between the k-points, spin-polarised): 63 s on 4 vCPUs (AMD EPYC)."]}}